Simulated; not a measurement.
{"material": "amorphous SiO₂/largely crystalline HfO₂ with an oxide layer of Hg", "family": "dipole layers between amorphous silica and largely crystalline hafnia", "design": {"dopant": "Hg", "codopant": null, "share": 50}, "added_cations_1e14_per_cm2": {"Hg": 7.26}, "method": "Learned potentials made this structure. NEP89 quenched the two films, and PET-MAD relaxed them, and then, with every mass set to 25 u, melted the middle of the stack at 5000 K, held it at 3200 K for 4.5 ps, cooled it to 1400 K in 9 ps and then to 100 K, and relaxed it. r²SCAN at 500 eV (PAW, Γ point, dipole correction) then relaxed it for up to 12 steps, towards 0.12 eV/Å. Atoms tagged 0 stayed where the potentials put them, and those tagged 2 moved as one body. The undoped stacks' and crystalline oxides' values were calculated beforehand in the DFT code, with the same PAW files. A threshold shift is the vacuum step of a blank, which is the same stack with a layer of HfO₂, less this stack's.", "check_against_measurements": "This method missed its check: for six elements, differences between mean shifts were 0.32 V off, where 0.25 was allowed and predicting no change gives 0.44. That supports a large change's direction, and not its size. The other quantities are unchecked. No measured shift was compared for Hg.", "limits": "There is no silicon channel, gate metal or fixed charge, and the layer was put at the interface by hand. The potentials have no explicit long-range electrostatics. PET-MAD's energies favour large dipoles more than r²SCAN's do, so it probably exaggerates differences between layers. The slab's free faces can set its gap. The melt's height is fixed by an assumed volume for each oxide, which the added thickness mostly repeats.", "note": "This is one small glass. Its step scatters from glass to glass by 0.6 to 1.2 V, depending on the layer, so only the mean of many is a prediction. A state's shares are as the DFT code divides it among the atoms, and another division would give other shares.", "zero_of_the_shifts": "The blank only adds HfO₂ to HfO₂, which should shift nothing, yet its vacuum step lies 0.26 ± 0.05 V from that of the stack with no layer, for an unknown cause. So the zero of these shifts is unsure by about that much, and those from the blank were mostly more negative than the measured ones.", "left_out_of_the_mean_because": "the gap was under 0.2 eV", "r2SCAN": {"vacuum_step_hafnia_less_silica_eV": -0.909, "slab_gap_eV": 0.021, "highest_filled_state_shares": {"O": 0.49, "Si": 0.01, "Hf": 0.01, "Hg": 0.49}, "lowest_empty_state_shares": {"O": 0.83, "Si": 0.0, "Hf": 0.03, "Hg": 0.14}, "threshold_shift_V": -0.057, "largest_force_left_eV_per_angstrom": 0.055, "dopants": {"Hg": {"effective_coordination_number": 3.06, "oxygen_bond_angstrom": 2.21, "share_of_its_oxygens_on_Si": 0.45, "share_of_its_oxygens_on_Hf": 0.45}}, "Si_O_Si_bridges": 45, "oxygens_on_one_Si": 6, "O_O_bonds": 0}, "structure_from_the_learned_potentials": {"cell_angstrom": [10.5, 10.5, 29.0], "elements": "O Si Si Si O O O Si O O O O O O O Si O O Si Si O O Si O O Si O O Si O Si O Si O Si O O O Si O O O O O Si Si O O O Si O O O O Si O O Si O O O O O Si O Si O Si Si Si O O O O Hf O O O Hf Hf O Hf O Hf Hf O O Hf O O O O Hf O O O O Hf Hf O O O Hf O O Hf O O O O Hf O Hf Hf O O Hf Hf Hf O O O O O O O O O Hf O O Hf Hf Hf Hf O O O O Hf O O O O O Hg O O Hg Hg Hg Hg O Hg O Hg O O Hg O", "tags": "0001010110010101001110110111000101111000000100001001010101111010110001011212121111122222121211121222222211212221121212112122121111212212112221111111111111111111", "positions_angstrom": [[7.743, 0.365, 5.588], [9.655, 6.299, 8.207], [7.18, 1.645, 6.463], [8.449, 6.89, 11.064], [1.966, 5.513, 5.79], [2.775, 3.914, 9.8], [10.245, 7.582, 7.422], [2.043, 9.313, 10.392], [1.451, 0.256, 10.914], [6.762, 8.245, 5.393], [7.498, 1.3, 8.041], [9.678, 10.386, 9.871], [8.402, 5.485, 7.556], [3.528, 9.197, 10.99], [0.429, 5.288, 8.128], [10.016, 0.604, 13.632], [3.124, 0.401, 6.814], [3.268, 7.054, 7.552], [2.253, 10.25, 14.264], [2.855, 4.489, 11.342], [4.45, 4.898, 11.592], [9.973, 4.476, 5.836], [5.304, 6.25, 11.21], [6.965, 6.197, 11.227], [5.882, 6.712, 7.381], [0.761, 6.859, 12.058], [7.195, 10.239, 10.179], [5.311, 2.788, 14.311], [1.796, 0.036, 7.684], [5.55, 1.588, 6.264], [4.544, 6.226, 8.139], [1.084, 8.126, 11.017], [3.195, 3.532, 8.231], [8.981, 6.814, 9.547], [1.85, 2.599, 13.782], [0.306, 2.055, 13.456], [1.862, 3.308, 15.233], [1.057, 1.199, 8.579], [6.973, 10.341, 8.59], [4.412, 6.795, 5.254], [4.245, 4.676, 7.756], [9.366, 8.758, 5.402], [4.045, 2.17, 8.339], [2.402, 3.447, 12.5], [7.913, 9.271, 5.982], [8.308, 4.665, 6.159], [7.144, 5.593, 5.355], [2.264, 9.379, 8.73], [3.264, 9.143, 13.625], [2.872, 6.86, 5.974], [5.365, 10.351, 8.232], [4.811, 6.55, 9.688], [7.734, 9.245, 7.631], [4.798, 7.359, 12.254], [6.051, 6.814, 5.769], [10.316, 2.501, 10.44], [7.751, 3.126, 6.133], [8.596, 9.969, 11.005], [0.699, 9.997, 13.764], [2.286, 10.379, 15.842], [8.116, 4.146, 13.384], [1.903, 3.441, 7.219], [9.724, 6.234, 11.844], [0.908, 4.65, 6.696], [1.859, 5.757, 11.552], [4.303, 8.893, 12.381], [0.64, 10.018, 6.713], [0.274, 8.526, 6.222], [4.538, 0.976, 7.382], [0.331, 1.062, 10.016], [1.712, 7.989, 5.584], [9.019, 0.343, 12.32], [8.538, 9.702, 18.782], [2.219, 5.756, 21.925], [10.303, 2.383, 19.563], [10.192, 2.26, 21.718], [8.586, 7.892, 16.582], [2.22, 9.256, 21.928], [4.588, 2.256, 19.565], [4.859, 5.709, 19.646], [4.093, 4.43, 16.505], [10.264, 5.694, 19.496], [3.665, 4.045, 19.208], [3.686, 9.255, 23.325], [6.35, 0.512, 22.223], [7.465, 2.263, 21.926], [4.938, 5.761, 21.741], [6.35, 7.51, 22.224], [9.011, 7.397, 19.741], [4.981, 0.509, 23.698], [6.777, 7.575, 14.393], [7.796, 4.012, 23.742], [10.26, 9.121, 19.604], [6.283, 5.849, 18.224], [1.14, 2.213, 18.005], [7.463, 9.261, 21.928], [8.82, 5.598, 18.01], [3.686, 2.254, 23.325], [8.942, 2.26, 23.306], [10.235, 7.51, 23.673], [7.794, 0.513, 23.741], [10.191, 5.759, 21.718], [3.685, 5.755, 23.323], [4.937, 9.26, 21.742], [7.046, 3.971, 16.357], [4.725, 9.094, 19.509], [2.538, 7.504, 23.741], [6.161, 9.1, 18.074], [2.538, 4.005, 23.741], [4.981, 7.506, 23.698], [1.106, 0.505, 22.206], [8.996, 4.041, 19.919], [5.232, 2.846, 16.262], [1.106, 4.005, 22.203], [6.457, 0.747, 16.305], [2.537, 0.505, 23.746], [7.548, 4.064, 18.522], [8.942, 5.759, 23.306], [2.35, 3.764, 17.197], [3.732, 7.305, 19.676], [10.236, 4.007, 23.674], [6.2, 7.55, 20.137], [10.233, 0.51, 23.674], [4.981, 4.009, 23.699], [3.434, 9.073, 17.885], [4.938, 2.262, 21.742], [6.053, 2.453, 18.189], [0.821, 7.186, 13.637], [7.177, 0.537, 18.24], [6.099, 0.549, 19.999], [2.22, 2.254, 21.927], [7.628, 7.527, 18.342], [1.105, 7.506, 22.203], [8.942, 9.259, 23.306], [2.267, 0.29, 17.788], [7.465, 5.76, 21.926], [1.276, 5.486, 17.813], [0.942, 4.008, 20.108], [7.796, 7.51, 23.74], [6.35, 4.011, 22.224], [10.191, 9.26, 21.718], [6.164, 4.02, 20.142], [0.571, 0.53, 20.111], [8.594, 2.066, 18.424], [0.794, 9.445, 17.978], [6.92, 5.826, 15.376], [3.641, 2.005, 17.362], [3.544, 0.507, 19.516], [6.315, 2.717, 10.815], [9.165, 3.396, 11.844], [5.428, 1.126, 13.292], [8.146, 2.543, 14.741], [0.921, 7.437, 20.092], [6.691, 9.362, 15.382], [8.442, 8.445, 11.498], [2.276, 7.332, 17.762], [2.735, 1.216, 13.7], [9.048, 0.633, 14.918], [9.891, 7.553, 15.071], [5.62, 9.809, 12.532]]}, "structure_after_r2SCAN": {"cell_angstrom": [10.5, 10.5, 29.0], "elements": "O Si Si Si O O O Si O O O O O O O Si O O Si Si O O Si O O Si O O Si O Si O Si O Si O O O Si O O O O O Si Si O O O Si O O O O Si O O Si O O O O O Si O Si O Si Si Si O O O O Hf O O O Hf Hf O Hf O Hf Hf O O Hf O O O O Hf O O O O Hf Hf O O O Hf O O Hf O O O O Hf O Hf Hf O O Hf Hf Hf O O O O O O O O O Hf O O Hf Hf Hf Hf O O O O Hf O O O O O Hg O O Hg Hg Hg Hg O Hg O Hg O O Hg O", "tags": "0001010110010101001110110111000101111000000100001001010101111010110001011212121111122222121211121222222211212221121212112122121111212212112221111111111111111111", "positions_angstrom": [[7.743, 0.365, 5.588], [9.655, 6.299, 8.207], [7.18, 1.645, 6.463], [8.503, 6.835, 11.074], [1.966, 5.513, 5.79], [2.764, 3.859, 9.77], [10.245, 7.582, 7.422], [2.081, 9.258, 10.37], [1.506, 0.197, 10.909], [6.762, 8.245, 5.393], [7.498, 1.3, 8.041], [9.729, 10.328, 9.866], [8.402, 5.485, 7.556], [3.568, 9.083, 10.955], [0.429, 5.288, 8.128], [10.186, 0.448, 13.565], [3.124, 0.401, 6.814], [3.268, 7.054, 7.552], [2.398, 10.122, 14.154], [2.929, 4.407, 11.285], [4.547, 4.753, 11.504], [9.973, 4.476, 5.836], [5.368, 6.138, 11.169], [7.028, 6.103, 11.204], [5.882, 6.712, 7.381], [0.872, 6.773, 11.965], [7.245, 10.227, 10.176], [5.414, 2.645, 14.008], [1.796, 0.036, 7.684], [5.55, 1.588, 6.264], [4.544, 6.226, 8.139], [1.115, 8.061, 10.956], [3.195, 3.532, 8.231], [9.01, 6.806, 9.556], [2.004, 2.436, 13.657], [0.453, 1.903, 13.365], [2.084, 3.124, 15.103], [1.057, 1.199, 8.579], [6.973, 10.341, 8.59], [4.412, 6.795, 5.254], [4.245, 4.676, 7.756], [9.366, 8.758, 5.402], [4.045, 2.17, 8.339], [2.479, 3.351, 12.41], [7.913, 9.271, 5.982], [8.308, 4.665, 6.159], [7.144, 5.593, 5.355], [2.264, 9.379, 8.73], [3.41, 8.99, 13.592], [2.872, 6.86, 5.974], [5.365, 10.351, 8.232], [4.837, 6.522, 9.688], [7.734, 9.245, 7.631], [4.809, 7.186, 12.241], [6.051, 6.814, 5.769], [10.418, 2.455, 10.436], [7.751, 3.126, 6.133], [8.643, 9.904, 10.986], [0.859, 9.83, 13.635], [2.439, 10.31, 15.715], [8.182, 3.996, 13.33], [1.903, 3.441, 7.219], [9.804, 6.193, 11.834], [0.908, 4.65, 6.696], [1.967, 5.695, 11.443], [4.375, 8.733, 12.308], [0.64, 10.018, 6.713], [0.274, 8.526, 6.222], [4.538, 0.976, 7.382], [0.384, 1.0, 10.019], [1.712, 7.989, 5.584], [9.102, 0.246, 12.317], [8.91, 9.466, 18.365], [2.612, 5.414, 21.511], [10.575, 2.069, 19.184], [10.585, 1.919, 21.304], [8.663, 7.646, 16.187], [2.613, 8.915, 21.514], [4.942, 1.91, 19.21], [5.171, 5.327, 19.261], [4.352, 4.176, 16.32], [10.592, 5.386, 19.118], [3.963, 3.711, 18.959], [4.078, 8.914, 22.911], [6.743, 0.171, 21.809], [7.858, 1.922, 21.512], [5.33, 5.42, 21.327], [6.743, 7.168, 21.81], [9.309, 7.097, 19.371], [5.373, 0.168, 23.284], [6.946, 7.288, 14.048], [8.188, 3.671, 23.328], [10.554, 8.774, 19.231], [6.584, 5.509, 17.852], [1.375, 1.919, 17.638], [7.855, 8.92, 21.514], [9.122, 5.315, 17.623], [4.078, 1.913, 22.911], [9.335, 1.919, 22.892], [10.627, 7.169, 23.259], [8.187, 0.172, 23.327], [10.584, 5.418, 21.304], [4.077, 5.414, 22.909], [5.33, 8.919, 21.328], [7.224, 3.71, 16.011], [5.095, 8.828, 19.148], [2.93, 7.163, 23.328], [6.494, 8.798, 17.676], [2.93, 3.664, 23.327], [5.374, 7.165, 23.284], [1.498, 0.164, 21.792], [9.312, 3.73, 19.526], [5.416, 2.576, 15.966], [1.498, 3.664, 21.789], [6.603, 0.433, 15.908], [2.93, 0.163, 23.332], [7.867, 3.731, 18.13], [9.335, 5.418, 22.892], [2.615, 3.521, 17.045], [4.101, 6.998, 19.21], [10.628, 3.666, 23.26], [6.525, 7.25, 19.718], [10.626, 0.168, 23.26], [5.374, 3.667, 23.285], [3.763, 8.836, 17.536], [5.331, 1.921, 21.328], [6.382, 2.13, 17.798], [1.069, 7.017, 13.543], [7.505, 0.241, 17.778], [6.461, 0.212, 19.561], [2.613, 1.912, 21.513], [7.891, 7.143, 18.005], [1.498, 7.165, 21.789], [9.334, 8.918, 22.892], [2.456, 0.074, 17.681], [7.857, 5.419, 21.512], [1.584, 5.272, 17.507], [1.27, 3.673, 19.65], [8.188, 7.168, 23.326], [6.743, 3.67, 21.81], [10.583, 8.918, 21.304], [6.509, 3.687, 19.727], [1.024, 0.178, 19.586], [8.904, 1.787, 17.98], [1.147, 8.95, 17.581], [7.067, 5.526, 14.991], [3.915, 1.717, 17.186], [3.882, 0.166, 19.264], [6.503, 2.816, 10.792], [9.276, 3.322, 11.808], [5.546, 0.965, 13.024], [8.384, 2.31, 14.626], [1.256, 7.105, 19.678], [6.801, 9.06, 15.02], [8.469, 8.39, 11.498], [2.608, 7.108, 17.44], [2.882, 1.057, 13.516], [9.316, 0.465, 14.92], [10.11, 7.336, 14.868], [5.736, 9.591, 12.408]]}, "run_times": ["melt and quench of 2 cells with the learned potential PET-MAD, 64 runs (160 atoms): 2,447 to 7,797 s each on 4 vCPUs (AMD EPYC, Intel Xeon).", "r²SCAN relaxation, 121 runs (160 atoms): 114 to 1,939 s each on 16 vCPUs (AMD EPYC, Intel Xeon).", "HSE06 single point, 3 runs (160 atoms): 553 to 1,151 s each on 16 vCPUs (AMD EPYC, Intel Xeon)."]}